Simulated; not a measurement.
{"formula": "Sr6PtAg2", "space_group": "P2_1/c", "property": "plasma frequency and Fermi velocity", "method": {"name": "r²SCAN", "program": "The DFT code and BoltzTraP2 26.3.1", "known_error": "In our tests on 28 metals, its plasma frequencies missed the measured ones by 13% in the median and were mostly too high, most of all in the magnets Fe and FeSn, at 1.7 and 2.6 times the measured."}, "notes": ["BoltzTraP2 interpolated the bands from 4686 irreducible k-points. The sums over the Fermi surface are at 300 K, without spin–orbit coupling. The plasma frequency is Drude's, unscreened. All electrons are taken to have one mean free path λ, which isn't calculated. Correlations that make electrons heavier are left out."], "structure": {"cell": {"a": 7.507, "b": 8.434, "c": 13.438, "beta": 124.29}, "sites": [["Sr", "4e", 0.0965, 0.1875, 0.4348], ["Sr", "4e", 0.2619, 0.6718, 0.4349], ["Sr", "4e", 0.3905, 0.0401, 0.2468], ["Pt", "2a", 0, 0, 0], ["Ag", "4e", 0.1964, 0.1125, 0.747]], "relaxed_in": "r²SCAN", "starting_structure": "a calculated one from the Alexandria database"}, "values": {"plasma_frequency_eV": 1.77, "rms_fermi_velocity_1e5_m_per_s": 2.74, "resistivity_times_mean_free_path_1e-16_ohm_m2": 47.0, "lowest_plasma_frequency_eV": 1.7, "highest_plasma_frequency_eV": 1.84, "resistivity_times_mean_free_path_along_best_axis_1e-16_ohm_m2": 42.8, "resistivity_times_mean_free_path_along_worst_axis_1e-16_ohm_m2": 51.8}, "ground_state": {"method": "r²SCAN", "program": "dft", "energy_above_hull_meV_per_atom": 22, "magnetic_order": "none"}, "notes_on_the_results": {"notes": ["The plasma frequency is 1.84 eV along b, 1.76 at 17° from the normal to the ab plane and 1.70 at 17° from a, with a root mean square of 1.77. On their own k-mesh, these sums have 0.62 states per eV and atom at the Fermi level.", "The resistivity times λ is 42.8 × 10⁻¹⁶ Ω m² along b, 47.1 at 9° from the normal to the ab plane and 51.8 at 9° from a, with a harmonic mean of 47.0."]}, "run_times": {"this_property": ["r²SCAN single point with band energies, 18 runs (18 atoms, 72 k-points): from 24 s (bands at 39 k-points) to 1.9 min (bands at 781 k-points) on 16 vCPUs (AMD EPYC), summing to 20 min.", "BoltzTraP2, band interpolation and Boltzmann transport, 5 runs (18 atoms, 10 bands): from 3 s (39 irreducible k-points) to 19 s (1,692 irreducible k-points) on 4 vCPUs (AMD EPYC), summing to 32 s.", "BoltzTraP2, band interpolation and Boltzmann transport (18 atoms, 10 bands, 4,686 irreducible k-points): 50 s on 32 vCPUs (AMD EPYC).", "Together these used 5.7 vCPU-hours."]}}